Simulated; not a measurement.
{"series": "Knocking Mo, kicked with any ligands of its own, off MoS₂, along the normal", "what_changes": "the face and its ending, and with them the slab", "about": "These values are gathered from the members' own records, and the series may have further members that aren't given here. A pair of members is compared in the methods that have both. The methods disagree on it if two put it in opposite orders, each by more than any stated margin, and it's otherwise too close to tell if one is within that margin. Signs are counted likewise. A percentage is null where the mean size is within the margin. Agreement between methods doesn't show that they're right.", "quantities": [{"quantity": "the least kick that takes it off, in eV", "methods_and_checks": [{"for": ["a monolayer of MoS₂, with one top S in 16 missing: Mo from atom 24, with 6 bonds to S"], "about": "Molecular dynamics in r²SCAN in VASP, on few k-points, with each threshold found to within 3%. Where surfaces are compared, each has one site, chosen for its few bonds to the host, and beside a foreign atom if any is. It needn't be the easiest site. A group's atoms all get the same velocity, and the threshold for a recoil of just one of them could be quite different. A sample was searched again in other functionals. Three thresholds in r²SCAN were checked against electron-beam damage. A threshold's largest part is the energy to free an atom, which was checked by 24 elements' cohesive energies, without zero-point or spin–orbit terms. In r²SCAN those are a mean of 0.36 eV (6%) off, and the differences between elements 0.51 eV (25%), of which 94% have the right sign. The three thresholds meet the marks that were set beforehand, and those differences miss theirs, of 20%. Neither check has a surface of this sort, so it's unchecked."}, {"for": ["a monolayer of MoS₂: Mo from atom 29, with 6 bonds to S"], "about": "Molecular dynamics in r²SCAN in VASP, on few k-points, with each threshold found to within 3%. Where surfaces are compared, each has one site, chosen for its few bonds to the host, and beside a foreign atom if any is. It needn't be the easiest site. A group's atoms all get the same velocity, and the threshold for a recoil of just one of them could be quite different. A sample was searched again in other functionals. Three thresholds in r²SCAN were checked against electron-beam damage. A threshold's largest part is the energy to free an atom, which was checked by 24 elements' cohesive energies, without zero-point or spin–orbit terms. In r²SCAN those are a mean of 0.36 eV (6%) off, and the differences between elements 0.51 eV (25%), of which 94% have the right sign. Those differences miss the mark of 20% that was set beforehand. The three thresholds meet theirs, which counts as a pass for a compound's bare sheet, though only one of them is such a sheet."}], "members": [{"member": "a monolayer of MoS₂, with one top S in 16 missing: Mo from atom 24, with 6 bonds to S", "note": "It probably has to squeeze past another atom.", "r²SCAN": 22.3}, {"member": "a monolayer of MoS₂: Mo from atom 29, with 6 bonds to S", "note": "It probably has to squeeze past another atom.", "r²SCAN": 20.4}]}, {"quantity": "the frozen removal energy, in eV", "methods_and_checks": ["In VASP, on few k-points. The energy to take the kicked atoms far away with every atom frozen, theirs and the slab's, as single points on the r²SCAN structure. The slab and the free atoms are each neutral, and each the lowest that a few starting spins led to. The other methods start from r²SCAN's electronic states, and only rVV10 has long-range dispersion. Nothing relaxes, so it's more than a desorption energy. It can't be measured."], "members": [{"member": "a monolayer of MoS₂, with one top S in 16 missing: Mo from atom 24, with 6 bonds to S", "r²SCAN": 13.61, "r²SCAN+rVV10": 13.94, "PBEsol": 15.13, "RPBE": 13.12, "HSE06": 13.77}, {"member": "a monolayer of MoS₂: Mo from atom 29, with 6 bonds to S", "r²SCAN": 13.7, "r²SCAN+rVV10": 14.03, "PBEsol": 15.32, "RPBE": 13.22, "HSE06": 13.87}], "agreement": {"margin": 0.1, "all methods": {"on_each_member's_sign": {"agree": 2, "disagree": 0}, "on_each_pair's_order": {"agree": 0, "disagree": 0, "too_close_to_tell": 1}}, "r²SCAN+rVV10 against r²SCAN": {"on_each_member's_sign": {"agree": 2, "disagree": 0}, "on_each_pair's_order": {"agree": 0, "disagree": 0, "too_close_to_tell": 1}, "mean_difference": 0.33, "mean_absolute_difference_as_percent_of_the_mean_size": 2.4, "mean_absolute_difference_in_changes_between_members_as_percent_of_their_mean_size": null}, "PBEsol against r²SCAN": {"on_each_member's_sign": {"agree": 2, "disagree": 0}, "on_each_pair's_order": {"agree": 0, "disagree": 0, "too_close_to_tell": 1}, "mean_difference": 1.57, "mean_absolute_difference_as_percent_of_the_mean_size": 11.5, "mean_absolute_difference_in_changes_between_members_as_percent_of_their_mean_size": null}, "RPBE against r²SCAN": {"on_each_member's_sign": {"agree": 2, "disagree": 0}, "on_each_pair's_order": {"agree": 0, "disagree": 0, "too_close_to_tell": 1}, "mean_difference": -0.485, "mean_absolute_difference_as_percent_of_the_mean_size": 3.6, "mean_absolute_difference_in_changes_between_members_as_percent_of_their_mean_size": null}, "HSE06 against r²SCAN": {"on_each_member's_sign": {"agree": 2, "disagree": 0}, "on_each_pair's_order": {"agree": 0, "disagree": 0, "too_close_to_tell": 1}, "mean_difference": 0.165, "mean_absolute_difference_as_percent_of_the_mean_size": 1.2, "mean_absolute_difference_in_changes_between_members_as_percent_of_their_mean_size": null}}}]}